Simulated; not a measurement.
{"material": "amorphous Si₈₆Zr₁₄ oxynitride with 56% N", "nominal_atomic_percent": {"N": 34.15, "O": 26.83, "Si": 33.56, "Zr": 5.46}, "how_its_cells_were_made": "The learned potential PET-MAD-S 1.6 cooled 6 melts of about 100 atoms (starting temperature 3500 to 4200 K) at 78 to 92 K/ps, with its pressure corrected to DFT's, to 45% of their starting temperature, and then to 300 K in a few ps. VASP, in r²SCAN+rVV10 without spin, then relaxed each glass's atoms and volume at 0 K. Springs kept the hot anions from pairing. So fast a quench leaves more disorder than a real glass has, and the composition may really crystallise or unmix.", "cell": "Number 1 of 6. One cell's values scatter about the glass's.", "atoms_in_the_cell": {"N": 34, "O": 27, "Si": 34, "Zr": 5}, "structure": {"method": "A learned potential's quench, last relaxed in r²SCAN+rVV10 by our DFT code.", "cubic_cell_side_angstrom": 10.686, "positions_angstrom": {"N": [[10.43, 1.69, 6.02], [4.86, 3.49, 10.56], [9.53, 10.25, 0.56], [7.29, 4.17, 9.91], [0.48, 4.43, 5.55], [6.16, 5.64, 1.43], [4.9, 8.19, 8.61], [5.96, 7.9, 3.58], [6.18, 10.17, 4.58], [1.73, 5.51, 3.18], [4.31, 6.55, 10.33], [8.8, 8.81, 3.42], [7.5, 1.3, 6.16], [8.19, 0.01, 8.68], [6.67, 1.07, 0.11], [7.06, 5.24, 4.02], [4.09, 5.52, 7.83], [8.33, 3.69, 1.95], [8.55, 3.56, 4.94], [0.57, 7.56, 4.76], [4.33, 8.58, 6.02], [1.57, 10.24, 6.81], [7.16, 10.11, 2.11], [6.54, 2.38, 8.42], [10.61, 1.78, 1.76], [0.18, 3.7, 0.22], [9.72, 9.41, 6.13], [0.18, 7.99, 1.11], [2.44, 2.76, 6.14], [1.59, 10.47, 1.84], [0.49, 5.0, 8.14], [9.02, 3.46, 7.48], [6.89, 4.93, 7.01], [0.26, 10.37, 4.18]], "O": [[1.32, 2.03, 3.88], [9.09, 5.91, 6.25], [2.39, 3.83, 9.31], [2.4, 7.54, 8.04], [0.85, 1.39, 9.68], [1.45, 9.54, 9.99], [2.4, 6.12, 5.74], [4.42, 0.01, 1.59], [3.1, 8.29, 1.51], [1.45, 6.03, 10.34], [9.65, 7.85, 9.26], [6.68, 2.24, 3.68], [5.65, 10.55, 7.54], [2.54, 2.33, 0.75], [3.4, 4.93, 1.44], [3.62, 1.45, 9.17], [4.44, 5.82, 3.57], [8.26, 7.99, 0.92], [5.81, 9.06, 0.19], [4.69, 4.01, 5.8], [8.95, 2.11, 10.42], [6.99, 8.35, 6.98], [4.76, 1.49, 5.26], [9.11, 5.83, 0.26], [3.58, 3.33, 3.65], [3.49, 9.51, 3.73], [6.96, 6.79, 9.85]], "Si": [[5.93, 10.48, 1.0], [8.41, 0.61, 10.29], [3.16, 9.78, 2.13], [6.32, 1.16, 4.87], [3.76, 6.94, 8.71], [0.96, 2.17, 0.44], [7.67, 3.59, 3.45], [8.85, 2.37, 6.12], [5.49, 8.94, 7.23], [5.63, 7.7, 10.07], [9.49, 2.96, 1.08], [10.13, 8.84, 4.5], [0.91, 4.65, 9.75], [1.12, 5.95, 4.69], [6.94, 0.85, 7.75], [8.63, 9.34, 1.72], [7.86, 5.04, 5.53], [0.7, 0.81, 2.96], [10.07, 4.73, 6.93], [4.75, 5.12, 0.52], [6.34, 2.67, 10.12], [7.53, 3.8, 8.24], [9.56, 7.39, 0.13], [7.12, 9.19, 3.55], [3.26, 4.81, 3.08], [5.27, 4.93, 6.92], [3.83, 2.77, 5.16], [7.48, 5.55, 0.21], [4.88, 9.0, 4.47], [0.95, 2.71, 5.31], [3.4, 2.74, 10.12], [0.18, 0.01, 5.9], [0.54, 9.63, 0.65], [5.97, 6.21, 3.12]], "Zr": [[1.86, 6.77, 1.41], [2.29, 4.59, 7.15], [2.23, 8.31, 6.21], [2.08, 0.21, 8.72], [8.72, 8.84, 7.8]]}}, "density": {"method": "The volume that VASP's r²SCAN+rVV10 gave after the learned potential's quench.", "known_error": "It was 4% from the measured density (root mean square) in 45 oxide glasses and dense films.", "g_per_cm3": 3.16}, "thermal_conductivity": {"method": "Calculated by the harmonic theory of Allen and Feldman, in r²SCAN+rVV10 without spin, by our plane-wave PAW DFT code. That relaxed the cell's atoms again at its volume, to 0.003 eV/Å, and found its force constants by perturbation theory, at 500 eV and Γ. They were interpolated to 4×4×4 wavevectors, with the long-ranged forces of the Born charges. A mode's diffusivity sums its couplings to the others by the heat flux, and we gave that sum's delta function a Gaussian's standard deviation of 1.7 meV, which is four spacings of the lower half of the modes. The modes have Bose–Einstein statistics, and the structure is frozen at every temperature. Anharmonicity, the long free paths of sound waves, any electrons' heat and a film's interfaces are left out.", "known_error": "It usually reads low, and it failed its check on films. For about 55 bulk oxide glasses at room temperature, it gave a median 0.8 of the measured value, and 0.65 to 1.1 for eight in ten. About a quarter of those were measured as diffusivities, which we multiplied by our own heat capacities. For 19 oxide and nitride films the median was 0.8 too, but that range was 0.5 to 1.6, and it predicted the changes between one laboratory's films no better than assuming none. In–Zn and In–Ga–Zn oxides read 0.45 to 0.75, and no oxide of Hf or Zr could be checked. Other temperatures are nearly unchecked, and the cold values can be much lower still, as Si₃N₄'s was at 100 K.", "at_300_k_w_per_m_k": 0.991, "along_x_y_and_z_at_300_k_w_per_m_k": [1.01, 0.959, 1.01], "by_temperature_w_per_m_k": {"100 K": 0.4, "150 K": 0.611, "200 K": 0.774, "250 K": 0.897, "300 K": 0.991, "400 K": 1.12, "500 K": 1.2, "600 K": 1.25}}, "dielectric_response": {"method": "Perturbation theory in r²SCAN+rVV10 by our DFT code, on a shifted 2×2×2 mesh, with the ions' part from the harmonic modes at Γ. One soft mode can dominate that part in a cell.", "known_error": "These weren't themselves checked against measurements. In 356 oxide cells both constants were a median 2% above those of a method in VASP, whose static constant erred by about 25% against measured oxides. That one was 1.6 to 1.8 times too high for five of nine films with much La or Zr, and only 0.4 to 0.6 of the four highest measured constants, those of Nb₂O₅, SrTa₂O₆, LaLuO₃ and a bismuth borate.", "electronic_dielectric_constant": 3.6, "static_dielectric_constant": 7.89, "mean_born_charges_e": {"N": -2.37, "O": -1.98, "Si": 3.3, "Zr": 4.37}}, "run_times": ["r²SCAN+rVV10 relaxation, perturbation theory with a field and Allen–Feldman sums in our DFT code (100 atoms): 393 s on 16 vCPUs (AMD EPYC)."]}